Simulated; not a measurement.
{"formula": "Ag2BeSiSe4", "space_group": "I-4", "property": "point defect", "of": {"defect": "P on Si's site"}, "method": {"name": "r²SCAN supercell at one k-point, searched from several starting structures in PBEsol, corrected for its size, and set against HSE06's band edges", "program": "VASP 6.6.1, with our DFT code for the band edges and the permittivity, and pydefect 0.10.1 for the correction", "known_error": "Twenty donors' levels were 0.15 eV from measured ones on average, but the seven deeper than 0.1 eV were 0.4 off and the worst 1.4; formation energies were 0.5 eV off for Schottky and Frenkel pairs, nearly all in halides, and a like calculation of neutral oxygen vacancies was 0.8 eV off."}, "notes": ["Charges from +1 to −1 were calculated, in a supercell of 48 atoms whose images lie 10.7 Å apart. There, at one mean-value k-point, away from Γ, VASP relaxed eleven defect structures with PBEsol, and then, with r²SCAN, the best at each charge that the defect held. A relaxation stops, often at its first step in the second functional, once it is predicted to gain under 4 meV more in the first or 8 meV in the second, and that gain is counted. One that runs out of steps may have up to 50 meV left. The size correction (after Kumagai and Oba) uses a static permittivity of 8.9 to 9.6 by axis.", "The remaining notes are on the crystal's structure and ground state.", "r²SCAN puts Cu's and Ag's filled d levels too high, so such a compound's gap is typically 0.6 to 1.1 eV too narrow, and can close."], "caution": "Some of these results are doubtful; see the notes after them.", "values": {"host_band_gap_eV": 2.44, "stable_charges": [1, 0, -1], "transition_levels": [{"charges": "+1/0", "above_valence_band_eV": 1.47, "below_conduction_band_eV": 0.97}, {"charges": "0/-1", "above_valence_band_eV": 1.75, "below_conduction_band_eV": 0.69}], "formation_energy_with_fermi_level_at_valence_band_top_eV": {"+1": -0.18, "0": 1.29, "-1": 3.04}, "formation_energy_with_fermi_level_in_mid_gap_eV": 1.04, "growth_for_these_energies": {"favours_the_defect": "most", "chemical_potentials_from_elements_at_0_K_eV": {"P": -0.5, "Si": -1.58}, "in_equilibrium_with": ["the phases into which the crystal would decompose, in its place", "solid Ag₈SiSe₆ from Alexandria", "solid SiSe₂ (structure by analogy)", "solid Ag₂PSe₃ from the Materials Project"]}, "unpaired_electrons": {"+1": 0, "0": 1, "-1": 0}, "capture_of_a_carrier": {"charge_before": 0, "captures": "hole", "zero_phonon_line_eV": 1.47, "relaxation_energy_eV": 0.38, "mean_phonon_energy_meV": 27, "huang_rhys_factor": 13.8, "classical_barrier_to_nonradiative_capture_eV": 0.78, "emission_peak_if_radiative_eV": 1.09, "emission_width_at_300_K_eV": 0.34}}, "structure": {"cell": {"a": 5.907, "c": 10.243}, "sites": [["Ag", "2a", 0, 0, 0], ["Ag", "2c", 0, 0.5, 0.25], ["Be", "2b", 0, 0, 0.5], ["Si", "2d", 0, 0.5, 0.75], ["Se", "8g", 0.1946, 0.2484, 0.6219]], "relaxed_in": "r²SCAN", "starting_structure": "a calculated one from the Alexandria database"}, "ground_state": {"method": "r²SCAN", "program": "our DFT code", "energy_above_hull_meV_per_atom": 17, "magnetic_order": "none"}, "notes_on_the_results": {"notes": ["Aligned by the mean electrostatic potential, HSE06's valence-band top lies 0.39 eV below r²SCAN's, and its conduction-band bottom 0.17 eV above r²SCAN's, whose gap is 1.87 eV with the supercell's settings. Unless it is said below, a deep level stays put while those edges move, so its depth changes by that edge's shift.", "At a charge of +1, it has 4 Se at 2.27 Å, where Si had 4 Se at 2.29 Å. At a charge of 0, with one unpaired electron and 80% of the atoms' spin on one P and four Se, it has 4 Se at 2.37 Å, where Si had 4 Se at 2.29 Å. At a charge of −1, it has 4 Se at 2.43 to 2.61 Å, where Si had 4 Se at 2.29 Å.", "These energies put the crystal 17 meV per atom above its competing phases of other formulas, which is within the functional's error, so it is taken as level with them, which narrows the chemical potentials' range or fixes them.", "At a charge of 0 the defect can capture a hole from the valence-band top, which frees 1.47 eV. The atoms then move, by 3.1 amu^½ Å in mass-weighted distance, and give 0.38 eV to phonons, so the emission peaks at 1.09 eV. Of that relaxation, 0.06 eV is the correction for the cell's size, mostly for the ions' polarisation beyond it. The motion and its forces are only those within the cell. By the forces that set off that motion, the phonons' mean energy is 27 meV, and so the Huang–Rhys factor is 14. That makes the band 0.24 eV wide at half its height in the cold, and 0.34 eV at 300 K. The two states' parabolas cross 0.78 eV up, which is the classical barrier to capture without light. Any error in HSE06's gap passes into these energies. Stiff modes rule the phonons' mean energy, so the Huang–Rhys factor is a lower bound. In our tests in GaN, this method's emission peaks were 0.15 to 0.9 eV too low.", "With the Fermi level less than 0.18 eV above the valence-band top its energy is below zero, so it would form until it had pushed the Fermi level back.", "Only the nearest neighbours are listed, so longer bonds may be left out. HSE06 often makes so wide a gap too narrow, by a few tenths of an eV or, in the widest, by over 2 eV, so levels may lie further from one edge or both than is given, and one just inside the true gap may be missed. The edges' error also passes into the formation energies of charged states, and of those with a shallow or localised carrier."]}, "run_times": {"this_property": ["Our DFT code, r²SCAN single point (8 atoms, 4×4×4 k-mesh): 11 s on 4 vCPUs (AMD EPYC).", "Our DFT code, HSE06 single point with band energies (8 atoms, 4×4×4 k-mesh, bands at 2 k-points): 35 s on 16 vCPUs (AMD EPYC).", "Our DFT code, r²SCAN single point with band energies (8 atoms, 5×5×5 k-mesh, bands at 4 k-points): 9 s on 4 vCPUs (AMD EPYC).", "Our DFT code, r²SCAN DFPT Γ-point phonons, permittivity and Born charges with their ground state (8 atoms, 5×5×5 k-mesh, further k-points of its own for the field's response): 58 s on 16 vCPUs (AMD EPYC).", "pydefect, finite-size charge corrections, 12 runs: 2 to 3 s each on 4 vCPUs (AMD EPYC), summing to 25 s.", "Its runs, timed or not, include those on the perfect crystal, and any on an element, but not those behind its hull of competing phases."]}}